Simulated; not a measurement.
{"formula": "Tl2RuCl6", "space_group": "I4/mmm", "property": "band gap", "method": {"name": "HSE06, without phonons or spin–orbit coupling", "program": "dft", "known_error": "In our one test on a magnet of a 4d or 5d metal HSE06's gap was about 2 eV wider than the measured one, and in 44 magnetic insulators of 3d metals it missed by 0.7 eV on average."}, "notes": ["Whether the gap is direct is judged in the zone of the magnetic cell, which is twice as large as the crystal's primitive cell and folds its bands.", "Spin–orbit coupling, which is left out, may change this gap.", "The remaining notes are on the crystal's structure and ground state.", "The magnetic orders were compared without spin–orbit coupling, which is strong on Ru, and can change which is lowest.", "r²SCAN+rVV10 can choose the wrong magnetic order, or give one to a crystal that really has none."], "caution": "The crystal's structure or ground state is in some doubt; see the notes after the results.", "structure": {"cell": {"a": 6.977, "c": 9.277}, "sites": [["Tl", "4d", 0, 0.5, 0.25], ["Ru", "2a", 0, 0, 0], ["Cl", "4e", 0, 0, 0.2476], ["Cl", "8h", 0.2378, 0.2378, 0]], "relaxed_in": "r²SCAN+rVV10", "starting_structure": "a calculated one, made by putting other elements into a structure from the Materials Project or the Crystallography Open Database and relaxing it with the learned potential PET-OMat"}, "values": {"band_gap_eV": 1.48, "gap_type": "indirect", "least_direct_gap_eV": 1.55, "band_gap_with_spin_orbit_eV": null}, "ground_state": {"method": "r²SCAN+rVV10", "program": "dft", "energy_above_hull_meV_per_atom": 0, "band_gap_eV": 0.3, "band_gap_with_spin_orbit_eV": 0.27, "magnetic_order": "antiferromagnetic"}, "notes_on_the_results": {"notes": ["HSE06 with spin–orbit coupling isn't set up here for magnets. The change that the coupling makes in r²SCAN+rVV10 would leave a gap of 1.45 eV, but what it does to this partly filled shell there needn't hold in HSE06.", "The remaining notes are on the crystal's structure and ground state.", "The crystal's relaxation began in space group Fm-3m with 9 atoms in the primitive cell, and didn't keep that symmetry.", "Against the structure on which the magnetic orders were first compared, the lowest one's relaxation strains the crystal by up to 3.7% and shifts atoms by up to 0.06 Å."]}, "run_times": {"this_property": ["HSE06 single point with band energies (18 atoms, 3×3×3 k-mesh, bands at 5 k-points, spin-polarised): 49 s on 16 vCPUs (AMD EPYC)."]}}